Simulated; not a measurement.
{"series": "Y adatoms on metals' bcc (100) faces", "what_changes": "the substrate's metal", "about": "These values are gathered from the members' own records, and the series may have further members that aren't given here. A pair of members is compared in the methods that have both. The methods disagree on it if two put it in opposite orders, each by more than any stated margin, and it's otherwise too close to tell if one is within that margin. Signs are counted likewise. A percentage is null where the mean size is within the margin. Agreement between methods doesn't show that they're right.", "quantities": [{"quantity": "barrier for hopping, in the easiest direction, in eV", "methods_and_checks": ["Plane-wave PAW in the DFT code. Sites and paths were searched on a learned potential that was corrected to each member's first method, and were converged in every semilocal one, while any hybrid's values are single points. A barrier for hopping is the highest saddle on the lowest route that was found from the adatom's lowest site to a copy of it, less that site's energy. On flat faces, mostly of metals, r²SCAN+rVV10's barriers have a median error of 26% against 87 measurements, which misses our mark of 20%."], "members": [{"member": "Fe(100)", "RPBE": 0.101, "r²SCAN+rVV10": 0.165}, {"member": "Nb(100)", "note": "Its own record lists a doubt.", "r²SCAN+rVV10": 0.149, "PBEsol": 0.203, "RPBE": 0.237}, {"member": "Mo(100)", "note": "Its own record lists a doubt.", "PBEsol": 0.682, "r²SCAN+rVV10": 0.702, "RPBE": 0.67}, {"member": "Ta(100)", "r²SCAN+rVV10": 0.368, "PBEsol": 0.366, "RPBE": 0.413}, {"member": "W(100)", "note": "Its own record lists a doubt.", "r²SCAN+rVV10": 0.718, "PBEsol": 0.865, "RPBE": 0.705}], "agreement": {"margin": 0.02, "r²SCAN+rVV10 against RPBE": {"on_each_member's_sign": {"agree": 5, "disagree": 0}, "on_each_pair's_order": {"agree": 8, "disagree": 0, "too_close_to_tell": 2}, "mean_difference": -0.0048, "mean_absolute_difference_as_percent_of_the_mean_size": 11.4, "mean_absolute_difference_in_changes_between_members_as_percent_of_their_mean_size": 23.2}, "PBEsol against RPBE": {"on_each_member's_sign": {"agree": 4, "disagree": 0}, "on_each_pair's_order": {"agree": 6, "disagree": 0}, "mean_difference": 0.0228, "mean_absolute_difference_as_percent_of_the_mean_size": 12.5, "mean_absolute_difference_in_changes_between_members_as_percent_of_their_mean_size": 40.2}}}, {"quantity": "adsorption energy, in eV", "methods_and_checks": ["Plane-wave PAW in the DFT code. Sites and paths were searched on a learned potential that was corrected to each member's first method, and were converged in every semilocal one, while any hybrid's values are single points. An adsorption energy is from the clean slab and the free atom, and is negative where the atom binds. Against 26 measured adsorption energies of metal atoms, nearly all on metals, r²SCAN+rVV10's median error is 26% (0.53 eV; always guessing the measured median gives 15%), and it binds too strongly in 21. That misses our mark of 10%."], "members": [{"member": "Fe(100)", "RPBE": -3.897, "r²SCAN+rVV10": -4.195}, {"member": "Nb(100)", "note": "Its own record lists a doubt.", "r²SCAN+rVV10": -4.276, "PBEsol": -4.681, "RPBE": -3.678}, {"member": "Mo(100)", "note": "Its own record lists a doubt.", "PBEsol": -5.768, "r²SCAN+rVV10": -5.295, "RPBE": -4.621}, {"member": "Ta(100)", "r²SCAN+rVV10": -4.303, "PBEsol": -4.576, "RPBE": -3.671}, {"member": "W(100)", "note": "Its own record lists a doubt.", "r²SCAN+rVV10": -5.492, "PBEsol": -5.83, "RPBE": -4.761}], "agreement": {"margin": 0.02, "all methods": {"on_each_member's_sign": {"agree": 5, "disagree": 0}, "on_each_pair's_order": {"agree": 7, "disagree": 3}}, "r²SCAN+rVV10 against RPBE": {"on_each_member's_sign": {"agree": 5, "disagree": 0}, "on_each_pair's_order": {"agree": 7, "disagree": 2, "too_close_to_tell": 1}, "mean_difference": -0.587, "mean_absolute_difference_as_percent_of_the_mean_size": 14.2, "mean_absolute_difference_in_changes_between_members_as_percent_of_their_mean_size": 30.2}, "PBEsol against RPBE": {"on_each_member's_sign": {"agree": 4, "disagree": 0}, "on_each_pair's_order": {"agree": 5, "disagree": 0, "too_close_to_tell": 1}, "mean_difference": -1.03, "mean_absolute_difference_as_percent_of_the_mean_size": 24.6, "mean_absolute_difference_in_changes_between_members_as_percent_of_their_mean_size": 18.8}}}]}